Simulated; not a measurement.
{"formula": "Rb3Pm3ZrS8", "space_group": "R-3m", "property": "effective masses", "method": {"name": "r²SCAN+rVV10 without spin–orbit coupling or phonons, as the bare bands' conductivity masses, averaged over each edge's carriers at 300 K", "program": "Our DFT code and BoltzTraP2 26.3.1", "known_error": "We have no test with 4f electrons in the core, and in our tests against HSE06 with spin–orbit coupling, r²SCAN's mean masses were 8% off for the electrons of 12 semiconductors and 13% off for the holes of nine, which were mostly too light."}, "notes": ["A carrier's mass is the harmonic mean over directions.", "The distance to the next band is the least at one k-point, among the states within 0.1 eV of the edge.", "Real 4f levels, which are left out, can lie within the gap, and then take the place of a band edge.", "Spin–orbit coupling splits a degenerate valence top, and can make the holes' density-of-states mass lighter.", "The remaining notes are on the crystal's structure and ground state.", "Pm is calculated as trivalent, with its 4f electrons held in the core, so their moment and levels are left out. Its PAW file is pslibrary's, regenerated with an added f projector that was set by agreement with VASP.", "The gap in r²SCAN+rVV10 is usually too narrow, but the 4f levels that are left out, above all Pr's and Tb's, can really lie inside a wide gap, and make the real one narrower still."], "structure": {"cell": {"a": 8.103, "c": 23.223}, "sites": [["Rb", "9d", 0.5, 0, 0.5], ["Pm", "9e", 0.5, 0, 0], ["Zr", "3a", 0, 0, 0], ["S", "6c", 0, 0, 0.2671], ["S", "18h", 0.1547, 0.8453, 0.0625]], "relaxed_in": "r²SCAN+rVV10", "starting_structure": "a calculated one from the Alexandria database"}, "values": {"electron_mass_mₑ": 0.69, "electron_masses_by_direction_mₑ": {"in the ab plane": 0.54, "along c": 1.6}, "electron_density_of_states_mass_mₑ": 0.72, "effective_density_of_conduction_states_at_300_K_per_cm3": 1.5e+19, "conduction_bottom_at": "Γ", "distance_to_the_next_conduction_band_eV": 0.27, "hole_mass_mₑ": 0.93, "hole_masses_by_direction_mₑ": {"in the ab plane": 0.64, "along c": 9.2}, "hole_density_of_states_mass_mₑ": 2.1, "effective_density_of_valence_states_at_300_K_per_cm3": 7.5e+19, "valence_top_at": "Γ", "distance_to_the_next_valence_band_eV": 0.0}, "ground_state": {"method": "r²SCAN+rVV10", "program": "our DFT code", "energy_above_hull_meV_per_atom": 18, "magnetic_order_without_4f_moments": "none"}, "notes_on_the_results": {"notes": ["Two bands meet at the valence top, to within 5 meV."]}, "run_times": {"this_property": ["Our DFT code, r²SCAN+rVV10 single point with band energies, 6 runs (15 atoms, 25 k-points): from 13 s (bands at 79 k-points) to 47 s (bands at 320 k-points) on 16 vCPUs (Intel Xeon), summing to 2.7 min.", "BoltzTraP2, band interpolation and Boltzmann transport (15 atoms, 7 bands, 358 irreducible k-points): 9 s on 4 vCPUs (AMD EPYC).", "Together these used 44 vCPU-minutes."]}}